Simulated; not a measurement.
{"formula": "Au8Sn2Si", "space_group": "C2/m", "property": "orbital make-up of the electronic states", "method": {"name": "r²SCAN, with Löwdin's projections of the states", "program": "our DFT code", "known_error": "In our tests on 61 crystals, our DFT code and VASP agreed within 0.05 eV on a centre and 1 point on a share nine times in ten, but another choice of orbitals often changes a share by 10 to 60% of itself, and typically moves a centre by 0.1 eV, or by 0.3 for an early metal's d and 0.7 for a metal's p."}, "notes": ["Our DFT code projects the states on free atoms' orbitals, made orthogonal by Löwdin's method, and our own script averages over energy, so counts and shares are approximate.", "A shell's centre is the mean energy of the middle 80% of its filled states, over all its element's atoms, and its marks are the means around their 10% and 90% points. Its count includes its share of the bonds, so a formally empty shell has one too.", "Energies are from the Fermi level, and states are counted down to −12 eV, or −17 for Sn 5s, Sn 5p and Si 3p. A shell may have gaps between its marks, so its centre is a mean and needn't be a level. Weight in a distant band can pull a mark far out, and the centre too.", "Densities of states are of both spins, and are converged to about 5%, except beside narrow peaks and in dips. Those at the Fermi level are averaged over about 0.1 eV, so beside a steep edge they take in its tail.", "The rest of the states lies in shells that aren't named, such as most elements' outer s, or in no orbital, as between the atoms. Most metals' empty p shells aren't projected on, so their neighbours' counts and shares take in part of that weight.", "These states are calculated without spin–orbit coupling, which would split Au 5d and Sn 5p."], "values": {"filled_shells": {"Au 5d": {"electrons_per_atom": 9.7, "centre_eV": -4.8, "lower_mark_eV": -6.5, "upper_mark_eV": -3.0}, "Sn 5s": {"electrons_per_atom": 1.7, "centre_eV": -7.12, "lower_mark_eV": -9.9, "upper_mark_eV": -1.4}, "Sn 5p": {"electrons_per_atom": 2.7, "centre_eV": -3.84, "lower_mark_eV": -7.2, "upper_mark_eV": -0.6}, "Si 3p": {"electrons_per_atom": 3.1, "centre_eV": -4.92, "lower_mark_eV": -7.7, "upper_mark_eV": -0.8}}, "states_at_the_fermi_level_per_eV_per_atom": 0.33, "mean_states_per_eV_per_atom_in_ranges_from_the_fermi_level": {"−1.5 to 0 eV": 0.34, "−0.3 to 0 eV": 0.32, "0 to 0.3 eV": 0.32, "0 to 1.5 eV": 0.32}, "shares_at_the_fermi_level_percent": {"Sn 5p": 24, "Au 5d": 22, "Si 3p": 12, "Sn 5s": 6, "the rest": 36}, "states_at_the_fermi_level_per_eV_per_atom_of_its_element": {"Au 5d": 0.1, "Sn 5s": 0.11, "Sn 5p": 0.43, "Si 3p": 0.42}}, "structure": {"cell": {"a": 18.243, "b": 4.2, "c": 5.58, "beta": 93.96}, "sites": [["Au", "4i", 0.0752, 0, 0.6229], ["Au", "4i", 0.1329, 0, 0.1323], ["Au", "4i", 0.2588, 0, 0.8298], ["Au", "4i", 0.4701, 0, 0.746], ["Sn", "4i", 0.323, 0, 0.4008], ["Si", "2a", 0, 0, 0]], "relaxed_in": "r²SCAN", "starting_structure": "a calculated one from the Alexandria database"}, "ground_state": {"method": "r²SCAN", "program": "our DFT code", "energy_above_hull_meV_per_atom": 46, "magnetic_order": "none"}, "notes_on_the_results": {"notes": ["Within 1.5 eV of the Fermi level the density of states, per eV and atom and averaged over about 0.1 eV, is highest (0.39) at −1.35 eV. Within 1.5 eV of the Fermi level it is lowest (0.29) at +1.15 eV."]}, "run_times": {"this_property": ["Our DFT code, r²SCAN single point with density of states (11 atoms, 567 k-points, 3,072-point k-mesh for the density of states): 89 s on 16 vCPUs (AMD EPYC)."]}}